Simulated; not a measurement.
{"title": "First ligand exchange, on amorphous InGaZnO₄ with 6.9 OH per nm²: SiH₂Cl₂ binds at O–H and loses Cl as HCl", "sort": "first ligand exchange", "process": "Steps of this sort occur in a precursor's half-cycle of atomic layer deposition. These molecules and this surface are one of many combinations that were calculated for comparison, and need not be a working process.", "equation": "O–H* + SiH₂Cl₂ → O–SiH₂Cl* + HCl", "notation": "A star marks what is bound to the surface.", "surface": "amorphous InGaZnO₄ with 6.9 OH per nm²", "molecules": ["SiH₂Cl₂, dichlorosilane (DCS)", "HCl, hydrogen chloride"], "series": [{"series": "on several surfaces: SiH₂Cl₂ binds at X–H and loses Cl as HCl", "what_changes": "the surface", "here": "amorphous InGaZnO₄ with 6.9 OH per nm²"}, {"series": "on amorphous InGaZnO₄ with 6.9 OH per nm²: SiH₂L₂ binds at O–H and loses L as HL", "what_changes": "the ligand L", "here": "Cl"}, {"series": "on amorphous InGaZnO₄ with 6.9 OH per nm²: a precursor of Si binds at O–H and loses Cl as HCl", "what_changes": "the rest of the precursor", "here": "SiH₂Cl₂"}, {"series": "on amorphous InGaZnO₄ with 6.9 OH per nm²: SiH₂Cl₂ loses one Cl after another, the first as it arrives from the gas", "what_changes": "the number of ligands already lost", "here": 0}], "method": {"slab": "The slab was cut from a glass that the learned potential PET-MAD-S 1.6 quenched from the melt, and that r²SCAN+rVV10 relaxed to zero stress. Its lower part is held, and carries three split water molecules. That potential placed the water, and annealed the slab, and r²SCAN+rVV10 then chose among several forms. This is one patch of 1.2 nm² of one glass, whose sites differ from each other and from other patches'. For this record DFT relaxed all but the 49 held atoms of the slab's 105 (Ga₁₂In₁₂Zn₁₂H₁₄O₅₅), in a periodic cell of 10.83 by 10.76 Å at 88° (1.16 nm²) that is 27.5 Å high. Any DFT that went into making the slab beforehand, as for its lattice constants, was done in our DFT code, another plane-wave PAW code.", "dft": "Plane-wave PAW DFT in VASP 6.6.1, with a cutoff of 500 eV, the Γ point alone, Gaussian smearing of 0.01 eV and a dipole correction. Each gas is one molecule in a box, at the same cutoff. The PAW datasets are VASP's Cl_h, Ga_d, H_GW, In_d, O_GW_new, Si and Zn_GW, whose projectors are applied in real space on slabs. Structures were converged on r²SCAN+rVV10's own forces, to 0.03 eV/Å unless a doubt says otherwise, by our optimiser, in which a learned potential only chooses the next point. Each energy is then a single point from a fresh start, with its total moment held at a whole number. Where a closed shell on a slab had orbitals that polarise easily, or a narrow gap, a start with opposed moments was tried too, and a triplet if that won, if the gap was narrow or, in r²SCAN+rVV10, if one atom had filled and empty levels close together. A molecule with a small gap was tried at other total moments. Other methods began from r²SCAN+rVV10's moments, and on a slab kept an open shell's total. The lowest state is given, and that search can miss a lower one. The values in HSE06-D3(BJ), rev-vdW-DF2 and RPBE are such single points on r²SCAN+rVV10's structures, and not those methods' own minima or saddles. RPBE has no dispersion term, so can put a state that dispersion binds, as it does a large adsorbed molecule, far too high. Short launches in RPBE start each run, seed its spins, and print the charges of r²SCAN+rVV10's orbitals, which they then hold still. Their energies and forces, of which VASP can warn, aren't used.", "search": "Paths were searched with the potential PET-MAD (PET-MAD-S 1.6, learned from r²SCAN without spin), with D3(BJ) added. From 22 choices of reacting atoms it relaxed 224 poses with the bonds half made, tried to climb from 35 of them to saddles, and drove the bonds from 20 other starts, and found 21 paths, repeats included. The choices were of these sorts: at an OH bonded to one Ga, with that group's own hydrogen; at an OH bonded to two Zn, with that group's own hydrogen; at an OH bonded to one Ga and one In, with that group's own hydrogen; at an OH bonded to one Ga, with the proton of a neighbour, an OH bonded to one Ga; at an OH bonded to two Zn, with the proton of a neighbour, an OH bonded to one In and one Zn; at an OH bonded to one Ga, with the proton of a neighbour, an OH bonded to two Zn; at an OH bonded to one Ga and one In, with the proton of a neighbour, an OH bonded to one Ga and one In. A second learned potential made 184 further searches for saddles and relaxed 200 poses of the adsorbed gas. 5 of the lowest paths were then tried in DFT. Each saddle has a negative curvature in DFT, and was followed down on both sides. A lower path, or another reaction altogether, may exist. Any barrier between the gas and the path's start wasn't searched for in DFT.", "zero_point_terms": "They are harmonic, from the vibrations of 8 atoms at and around the reacting bonds, with all the others held. Each is for r²SCAN+rVV10's own states, and needn't suit a method whose value is between others. DFT's are from central differences of 0.03 Å, which soften the turning of an X–H, so that a free H₂'s or HF's reads up to about 200i cm⁻¹. "}, "known_errors": ["This sort of step missed our check against measurements. Against 4 measured apparent activation energies, of silanes with silica's OH and of water with Al–CH₃, with zero-point terms added, r²SCAN+rVV10 was off by 0.27 eV on average (31% of their mean size), and too low in 2. On the same structures the error was 0.26 eV (30%) in HSE06-D3(BJ), 0.28 eV (33%) in rev-vdW-DF2, 0.48 eV (56%) in RPBE. Of 5 differences over 0.3 eV between those cases, r²SCAN+rVV10 had the right sign in 3, and was off by 0.45 eV (55%) on average. One reference was measured in supercritical CO₂, and one is our slope through two measured rates. No barrier of a metal precursor, or on a nitride, was checked. As a rough test of energies, one molecule's ligand exchanges in r²SCAN+rVV10 released this share of a whole cycle's measured heat, which includes the film's condensation: 72% for Al₂O₃. These checks, and any counts of repeated searches, are from calculations in our DFT code, another code. On our DFT code's structures for 81 cases, VASP's barriers and energies differed from that code's by a mean 0.016 eV in r²SCAN+rVV10 (1.4% of their mean size), by 0.009 eV or less in HSE06-D3(BJ) and RPBE (under 1%), and by 0.031 eV in rev-vdW-DF2 (3%). In the 38 quickest of 64 cases that were repeated whole, r²SCAN+rVV10's values differed by a median 0.013 eV (1%). But three of those searches ended with another path or site, and had values up to fourfold, or 1.5 eV, apart.", "In 97 random steps of this kind, searched with one potential, a second search with twice the tries found a path more than 0.1 eV lower, or one with no barrier, in 16, where barriers averaged 0.9 eV. Three slower ones hadn't ended, and neither search can find a mechanism that wasn't among its routes.", "In our DFT code, a finer k-mesh moved barriers and reaction energies by under 0.01 eV on average (under 1%), and by 0.17 eV at most.", "Energies are electronic ones, extrapolated to no smearing, with no zero-point, thermal or entropy terms and no spin–orbit coupling. They hold for this slab and coverage, and the slab's size wasn't varied for this case."], "doubts": ["Some of these results are doubtful; see the notes after them."], "reacting_bonds": {"site_and_mechanism": "at an OH bonded to one Ga, with that group's own hydrogen", "bonds_to_form": ["H98–Cl109", "Si106–O97"], "bonds_to_break": ["O97–H98", "Si106–Cl109"]}, "outcome": "Two saddles were found on the path.", "values": [{"quantity": "barrier", "definition": "The energy of saddle 1 less that of the adsorbed complex. It's the path's largest rise from a minimum to a later saddle. The path itself starts 0.68 eV above the latter, and no barrier between those two was calculated.", "eV": null}, {"quantity": "saddle's energy from the gas", "definition": "The energy of saddle 1 less that of the reactants apart. It's negative where the saddle lies below the gas's level.", "eV": {"r²SCAN+rVV10": -0.38, "HSE06-D3(BJ)": -0.45, "rev-vdW-DF2": -0.34, "RPBE": 0.32}, "agreement": "The slab's 3 methods with dispersion agree on the sign, and span 0.11 eV, or 29% of r²SCAN+rVV10's value. RPBE, without dispersion, has the opposite sign to r²SCAN+rVV10.", "zero_point_term_to_add_eV": {"r²SCAN+rVV10": 0.04}}, {"quantity": "reverse barrier", "definition": "The energy of saddle 1 less that of the path's end. It's the largest such rise on the way back from the path's end.", "eV": {"r²SCAN+rVV10": 0.59, "HSE06-D3(BJ)": 0.62, "rev-vdW-DF2": 0.56, "RPBE": 0.48}, "agreement": "The slab's 3 methods with dispersion span 0.06 eV, or 10% of r²SCAN+rVV10's value.", "zero_point_term_to_add_eV": {"r²SCAN+rVV10": 0.07}}, {"quantity": "largest rise", "definition": "Each method's own largest rise from one state to a later one, between the reactants and the products, among the states that it calculated. In r²SCAN+rVV10 it's from the adsorbed complex to saddle 1.", "eV": null}, {"quantity": "adsorption energy", "definition": "The energy of the adsorbed complex less that of the reactants apart. It's negative where the gas binds, before it reacts. Places near the reacting sites were searched, and DFT also began from the lowest pose of a separate search over the whole face.", "eV": {"r²SCAN+rVV10": -1.11, "HSE06-D3(BJ)": -1.13, "rev-vdW-DF2": -0.93, "RPBE": 0.27}, "agreement": "The slab's 3 methods with dispersion agree on the sign, and span 0.20 eV, or 18% of r²SCAN+rVV10's value. RPBE, without dispersion, has the opposite sign to r²SCAN+rVV10.", "zero_point_term_to_add_eV": {"r²SCAN+rVV10": 0.05}}, {"quantity": "reaction energy", "definition": "The energy of the products apart less that of the reactants apart. It's negative where the step releases energy. The surface after was relaxed from this path's end, and may not be in its lowest form.", "eV": {"r²SCAN+rVV10": -0.42, "HSE06-D3(BJ)": -0.51, "rev-vdW-DF2": -0.4, "RPBE": -0.17}, "agreement": "The slab's 3 methods with dispersion agree on the sign, and span 0.11 eV, or 26% of r²SCAN+rVV10's value. RPBE, without dispersion, has the same sign as r²SCAN+rVV10.", "zero_point_term_to_add_eV": {"r²SCAN+rVV10": -0.09}}, {"quantity": "reaction energy to the lowest product found", "definition": "The same equation's energy, to the lowest product of a separate search over sites and conformers, which a learned potential proposed and DFT relaxed. No path to that product was calculated. This case's series take this value. Its route or site, before it relaxed: at an OH bonded to one Ga, with that group's own hydrogen. In it O66 is bonded to Si106 and Ga81; Si106 is bonded to H108, H107, O66 and Cl109. It's the lower of the two in r²SCAN+rVV10, but in RPBE the product of the plain reaction energy lies lower.", "eV": {"r²SCAN+rVV10": -0.66, "HSE06-D3(BJ)": -0.7, "rev-vdW-DF2": -0.58, "RPBE": -0.05}, "agreement": "The slab's 3 methods with dispersion agree on the sign, and span 0.12 eV, or 18% of r²SCAN+rVV10's value. RPBE, without dispersion, has the same sign as r²SCAN+rVV10."}, {"quantity": "reaction energy before anything leaves", "definition": "The energy of the path's end less that of the reactants apart.", "eV": {"r²SCAN+rVV10": -0.97, "HSE06-D3(BJ)": -1.07, "rev-vdW-DF2": -0.9, "RPBE": -0.16}, "agreement": "The slab's 3 methods with dispersion agree on the sign, and span 0.17 eV, or 18% of r²SCAN+rVV10's value. RPBE, without dispersion, has the same sign as r²SCAN+rVV10.", "zero_point_term_to_add_eV": {"r²SCAN+rVV10": -0.04}}, {"quantity": "desorption energy of what leaves", "definition": "The energy of the products apart less that of the path's end. It includes the surface's relaxation afterwards, and no barrier to it was searched for.", "eV": {"r²SCAN+rVV10": 0.55, "HSE06-D3(BJ)": 0.55, "rev-vdW-DF2": 0.5, "RPBE": -0.01}, "agreement": "The slab's 3 methods with dispersion agree on the sign, and span 0.05 eV, or 9% of r²SCAN+rVV10's value.", "zero_point_term_to_add_eV": {"r²SCAN+rVV10": -0.06}}], "rate_constants": {"about": "log₁₀ of rates in s⁻¹ over one saddle at one site, by harmonic transition-state theory. Each takes its method's energies, and r²SCAN+rVV10's quantum vibrations of the atoms that the zero-point terms cover, with those under 50 cm⁻¹ raised to that. The spread is that of the methods with dispersion. It isn't the whole error, since tunnelling, other paths, anharmonic motion and the other atoms' entropy are left out. None is given where a barrier is too low for the theory, or from a molecule that the method binds by under 3kT. They haven't been checked against measurements, and aren't rates of growth or etching.", "tables": [{"of": "From the gas over saddle 1. It's for a free site and an ideal gas at 1 Torr, and holds while adsorbed molecules mostly desorb again. None is given where they would mostly fill the site.", "rates": [{"celsius": 100, "log10_per_second": {"r²SCAN+rVV10": null, "HSE06-D3(BJ)": null, "rev-vdW-DF2": 4.4, "RPBE": -4.5}}, {"celsius": 200, "log10_per_second": {"r²SCAN+rVV10": 4.1, "HSE06-D3(BJ)": null, "rev-vdW-DF2": 3.6, "RPBE": -3.3}}, {"celsius": 300, "log10_per_second": {"r²SCAN+rVV10": 3.6, "HSE06-D3(BJ)": 4.2, "rev-vdW-DF2": 3.2, "RPBE": -2.6}, "spread_in_decades": 1.0}, {"celsius": 400, "log10_per_second": {"r²SCAN+rVV10": 3.3, "HSE06-D3(BJ)": 3.8, "rev-vdW-DF2": 2.9, "RPBE": -2.0}, "spread_in_decades": 0.9}]}, {"of": "Backwards from the path's end over saddle 1. The molecule can desorb instead, so this doesn't rank gases by how readily they react.", "rates": [{"celsius": 100, "log10_per_second": {"r²SCAN+rVV10": 3.4, "HSE06-D3(BJ)": 3.0, "rev-vdW-DF2": 3.8, "RPBE": null}, "spread_in_decades": 0.8}, {"celsius": 200, "log10_per_second": {"r²SCAN+rVV10": 5.3, "HSE06-D3(BJ)": 5.0, "rev-vdW-DF2": 5.6, "RPBE": null}, "spread_in_decades": 0.6}, {"celsius": 300, "log10_per_second": {"r²SCAN+rVV10": 6.6, "HSE06-D3(BJ)": 6.3, "rev-vdW-DF2": 6.8, "RPBE": null}, "spread_in_decades": 0.5}, {"celsius": 400, "log10_per_second": {"r²SCAN+rVV10": 7.5, "HSE06-D3(BJ)": 7.2, "rev-vdW-DF2": 7.6, "RPBE": null}, "spread_in_decades": 0.4}]}]}, "notes": ["Where two minima follow each other on the path, the saddle between them wasn't located. They can differ in conformation or in bonding.", "HSE06-D3(BJ)'s exact exchange is on VASP's coarser grid (PRECFOCK = Fast). "], "states": {"about": "All of these are r²SCAN+rVV10's, unless a key names another method. An atom's number is its place in the cell, and a bonded neighbour is any atom within about 1.3 times the sum of the covalent radii, which at a saddle can be a mere contact. Energies count from the surface before the step, with any arriving gas far away. An imaginary wavenumber is from DFT's curvature along a direction that the optimiser's model gave, so its size is roughly a lower limit. Stiff vibrations are the harmonic ones above 1300 cm⁻¹, of the atoms around the reacting bonds alone. A slab's gap and edges are those of the whole thin slab at its k-points, surface states and underside included, so they aren't the material's own. Where a molecule has no bound empty level, its LUMO is a state of its box. The dipole is the whole cell's, and is positive where its positive end is on top. Bader's charges are from VASP's smooth valence density, in basins that critic2 found, and in tests lay up to 0.23 e from those of our DFT code (about 6% of Si's, and 10% of H's). ", "in_order": [{"state": "the surface before the step", "is": "a minimum", "lengths_Å": {"O97–H98": 0.96}, "stiff_vibrations_per_cm": [3821], "bonded_neighbours_Å": {"O97": "H98 0.96, Ga83 1.82", "H98": "O97 0.96"}, "bader_charges_e": {"O97": -1.32, "H98": 0.66}, "gap_eV": {"r²SCAN+rVV10": 1.87, "HSE06-D3(BJ)": 3.01}, "band_edges_from_the_vacuum_eV": {"r²SCAN+rVV10": {"highest_filled": -5.86, "lowest_empty": -3.99}, "HSE06-D3(BJ)": {"highest_filled": -6.69, "lowest_empty": -3.68}}, "dipole_e_Å": -0.34}, {"state": "the arriving gas", "is": "a molecule of SiH₂Cl₂", "lengths_Å": {"Si106–Cl109": 2.04}, "stiff_vibrations_per_cm": [2263, 2276], "bonded_neighbours_Å": {"Si106": "H107 1.47, H108 1.47, Cl109 2.04, Cl110 2.04", "Cl109": "Si106 2.04"}, "bader_charges_e": {"Si106": 2.75, "Cl109": -0.75}, "homo_lumo_gap_eV": {"r²SCAN+rVV10": 7.39, "HSE06-D3(BJ)": 8.03}}, {"state": "the adsorbed complex", "is": "a minimum off the path, the lowest that was found with the gas whole, which may lie at another site", "energy_eV": -1.11, "lengths_Å": {"Si106–Cl109": 2.32, "Si106–O66": 1.84, "Cl109–H105": 2.09}, "stiff_vibrations_per_cm": [2240, 2284, 3822], "bonded_neighbours_Å": {"O66": "H102 1.01, Si106 1.84, Ga81 1.88", "H105": "O76 0.98", "Si106": "H108 1.47, H107 1.47, O66 1.84, Cl110 2.10, Cl109 2.32", "Cl109": "Si106 2.32"}, "bader_charges_e": {"O66": -1.42, "H105": 0.66, "Si106": 2.78, "Cl109": -0.76, "sum over the atoms from the gas": 0.03}, "gap_eV": {"r²SCAN+rVV10": 1.81, "HSE06-D3(BJ)": 2.96}, "dipole_e_Å": -0.56, "other_bonds_since_the_reactants": "O66–Si106 formed"}, {"state": "the path's start", "is": "a minimum", "energy_eV": -0.43, "lengths_Å": {"H98–Cl109": 3.7, "Si106–O97": 2.93, "O97–H98": 0.96, "Si106–Cl109": 2.05}}, {"state": "saddle 1", "is": "a saddle", "energy_eV": -0.38, "lengths_Å": {"H98–Cl109": 3.46, "Si106–O97": 2.31, "O97–H98": 0.97, "Si106–Cl109": 2.08}, "angles_deg": {"O97–H98–Cl109": 52, "Si106–Cl109–H98": 52, "H98–O97–Si106": 105, "Cl109–Si106–O97": 85}, "stiff_vibrations_per_cm": [2203, 2254, 3767], "bonded_neighbours_Å": {"O97": "H98 0.97, Ga83 1.86", "H98": "O97 0.97", "Si106": "H107 1.47, H108 1.48, Cl109 2.08, Cl110 2.08", "Cl109": "Si106 2.08"}, "bader_charges_e": {"O97": -1.32, "H98": 0.65, "Si106": 2.76, "Cl109": -0.76}, "gap_eV": {"r²SCAN+rVV10": 1.82, "HSE06-D3(BJ)": 2.95}, "dipole_e_Å": -0.54}, {"state": "intermediate 1", "is": "a minimum", "energy_eV": -0.83, "lengths_Å": {"H98–Cl109": 2.37, "Si106–O97": 1.75, "O97–H98": 0.98, "Si106–Cl109": 2.24}}, {"state": "intermediate 2", "is": "a minimum", "energy_eV": -0.9, "lengths_Å": {"H98–Cl109": 2.44, "Si106–O97": 1.73, "O97–H98": 0.97, "Si106–Cl109": 2.24}}, {"state": "saddle 2", "is": "a saddle", "energy_eV": -0.79, "lengths_Å": {"H98–Cl109": 1.86, "Si106–O97": 1.69, "O97–H98": 1.04, "Si106–Cl109": 2.83}, "angles_deg": {"O97–H98–Cl109": 142, "Si106–Cl109–H98": 49, "H98–O97–Si106": 100, "Cl109–Si106–O97": 70}, "stiff_vibrations_per_cm": [2291, 2328, 2571], "bonded_neighbours_Å": {"O97": "H98 1.04, Si106 1.69, Ga83 1.94", "H98": "O97 1.04", "Si106": "H107 1.46, H108 1.47, O97 1.69, Cl110 2.10", "Cl109": "none"}, "bader_charges_e": {"O97": -1.49, "H98": 0.66, "Si106": 2.79, "Cl109": -0.71}, "gap_eV": {"r²SCAN+rVV10": 1.79, "HSE06-D3(BJ)": 2.92}, "dipole_e_Å": -0.66}, {"state": "the path's end", "is": "a minimum", "energy_eV": -0.97, "lengths_Å": {"H98–Cl109": 1.34, "Si106–O97": 1.62, "O97–H98": 1.64, "Si106–Cl109": 3.7}, "stiff_vibrations_per_cm": [2158, 2230, 2271], "bonded_neighbours_Å": {"O97": "Si106 1.62, Ga83 1.87", "H98": "Cl109 1.34", "Si106": "H107 1.47, H108 1.48, O97 1.62, Cl110 2.08", "Cl109": "H98 1.34"}, "bader_charges_e": {"O97": -1.48, "H98": 0.43, "Si106": 2.83, "Cl109": -0.46}, "gap_eV": {"r²SCAN+rVV10": 1.82, "HSE06-D3(BJ)": 2.96}, "dipole_e_Å": -0.48}, {"state": "the surface after the step", "is": "a minimum", "lengths_Å": {"Si106–O97": 1.6}, "stiff_vibrations_per_cm": [2196, 2249], "bonded_neighbours_Å": {"O97": "Si106 1.60, Ga83 1.83", "Si106": "H107 1.48, H108 1.48, O97 1.60, Cl110 2.09"}, "bader_charges_e": {"O97": -1.5, "Si106": 2.84}, "gap_eV": {"r²SCAN+rVV10": 1.82, "HSE06-D3(BJ)": 2.95}, "band_edges_from_the_vacuum_eV": {"r²SCAN+rVV10": {"highest_filled": -5.94, "lowest_empty": -4.12}, "HSE06-D3(BJ)": {"highest_filled": -6.75, "lowest_empty": -3.8}}, "dipole_e_Å": -0.43}, {"state": "the leaving gas", "is": "a molecule of HCl", "lengths_Å": {"H98–Cl109": 1.28}, "stiff_vibrations_per_cm": [2972], "bonded_neighbours_Å": {"H98": "Cl109 1.28", "Cl109": "H98 1.28"}, "bader_charges_e": {"H98": 0.29, "Cl109": -0.29}, "homo_lumo_gap_eV": {"r²SCAN+rVV10": 7.8, "HSE06-D3(BJ)": 8.31}}]}, "structures": {"about": "Positions in Å of the reacting groups and the atoms that hold them, with the vacuum along +z. The slab is periodic in its plane, so two bonded atoms may be printed a cell apart. The minima and saddles are r²SCAN+rVV10's.", "the path's start": "Ga83 6.93 9.27 15.62; O97 5.64 9.65 16.86; H98 5.50 10.60 16.90; Si106 5.35 8.76 19.63; H107 4.84 10.09 19.30; H108 5.11 8.42 21.05; Cl109 7.38 8.62 19.39; Cl110 4.39 7.29 18.56", "saddle 1": "Ga83 6.99 9.24 15.61; O97 5.80 9.67 16.97; H98 5.64 10.63 16.97; Si106 5.49 9.02 19.17; H107 4.93 10.38 19.05; H108 5.23 8.64 20.58; Cl109 7.56 8.80 19.19; Cl110 4.52 7.43 18.25", "saddle 2": "Ga83 7.05 9.23 15.55; O97 5.81 9.99 16.83; H98 5.94 11.01 16.97; Si106 5.15 9.57 18.34; H107 3.80 10.11 18.53; H108 6.12 9.62 19.43; Cl109 5.75 12.34 18.25; Cl110 4.84 7.52 18.01", "the path's end": "Ga83 7.00 9.23 15.61; O97 5.90 9.63 17.06; H98 6.05 11.20 17.51; Si106 5.64 8.76 18.40; H107 4.81 9.53 19.34; H108 6.89 8.28 19.02; Cl109 6.28 12.40 18.07; Cl110 4.56 7.05 17.93"}, "notes_on_the_results": {"doubts": ["The path's start lies 0.68 eV above the adsorbed complex. No path up to it was converged, so a higher saddle may lie there. Or a much easier way may start from that complex."]}, "run_times": ["search for the step's paths with the learned potential PET-MAD and D3(BJ) (110 atoms): 9,346 s on 16 vCPUs (AMD EPYC).", "first guesses at the step's saddles with the learned potential PET-MAD and D3(BJ) (110 atoms): 313 s on 16 vCPUs (Intel Xeon).", "searches for saddles and their ends with a learned potential, and not DFT, 3 runs (110 atoms): 25 to 427 s each on one shared H100.", "turning groups about their bonds, with no energies: 2 s on 4 vCPUs (AMD EPYC).", "relaxations with a learned potential, and not DFT, 2 runs (108 to 110 atoms): 21 to 48 s each on one shared H100.", "checks of the proposed structures with the learned potential PET-MAD and D3(BJ), 2 runs (110 atoms): 29 to 307 s each on 8 vCPUs (AMD EPYC, Intel Xeon).", "r²SCAN+rVV10 relaxation in VASP, with the learned potential PET-MAD choosing the steps, 11 runs (105 to 110 atoms): 794 to 3,789 s each on 32 vCPUs (AMD EPYC, Intel Xeon).", "r²SCAN+rVV10 single point in VASP, after a rough start in RPBE, 17 runs (105 to 110 atoms): 478 to 855 s each on 32 vCPUs (AMD EPYC, Intel Xeon).", "r²SCAN+rVV10 relaxation of a molecule in VASP, with the learned potential PET-MAD choosing the steps, 2 runs (2 to 5 atoms): 64 to 144 s each on 8 vCPUs (AMD EPYC).", "r²SCAN+rVV10 single point of a molecule in VASP, after a rough start in RPBE, 2 runs (2 to 5 atoms): 79 to 125 s each on 8 vCPUs (AMD EPYC).", "r²SCAN+rVV10 search for saddles and their ends in VASP, with the learned potential PET-MAD choosing the steps, 2 runs (110 atoms): 17,189 to 25,095 s each on 32 vCPUs (AMD EPYC).", "search for the lowest product with the learned potential PET-MAD and D3(BJ) (110 atoms): 513 s on 16 vCPUs (AMD EPYC).", "rev-vdW-DF2 single point in VASP, after a rough start in RPBE, 7 runs (105 to 110 atoms): 553 to 1,077 s each on 16 vCPUs (AMD EPYC, Intel Xeon).", "RPBE single point in VASP, after a rough start in RPBE, 7 runs (105 to 110 atoms): 367 to 589 s each on 16 vCPUs (AMD EPYC, Intel Xeon).", "HSE06-D3(BJ) single point in VASP, after a rough start in RPBE, 7 runs (105 to 110 atoms): 989 to 1,745 s each on 32 vCPUs (AMD EPYC, Intel Xeon).", "rev-vdW-DF2 single point of a molecule in VASP, after a rough start in RPBE, 2 runs (2 to 5 atoms): 31 to 38 s each on 8 vCPUs (AMD EPYC, Intel Xeon).", "RPBE single point of a molecule in VASP, after a rough start in RPBE, 2 runs (2 to 5 atoms): 13 to 23 s each on 8 vCPUs (AMD EPYC, Intel Xeon).", "HSE06-D3(BJ) single point of a molecule in VASP, after a rough start in RPBE, 2 runs (2 to 5 atoms): 22 to 33 s each on 8 vCPUs (AMD EPYC, Intel Xeon).", "r²SCAN+rVV10 force constants by finite differences in VASP, 6 runs (105 to 110 atoms): 3,958 to 12,490 s each on 32 vCPUs (AMD EPYC, Intel Xeon).", "r²SCAN+rVV10 force constants by finite differences in VASP, 2 runs (2 to 5 atoms): 258 to 984 s each on 8 vCPUs (Intel Xeon)."]}